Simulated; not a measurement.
{"formula": "NaCr2PaO8", "space_group": "I-4m2", "property": "electric field gradients and quadrupole couplings", "method": {"name": "r²SCAN", "program": "dft", "known_error": "In our tests on 74 crystals, none a known magnet or with a U, 83 quadrupole couplings lay typically 10% from the measured ones, but small ones can be far off, and in four salts with nearly degenerate d orbitals Fe's Mössbauer splittings were mostly 1.6 to 3 times too large."}, "notes": ["The gradients are for atoms at rest. Vzz is the tensor's principal value of largest size. A coupling is the size of eQVzz/h, for the isotope's tabulated quadrupole moment Q (Stone, IAEA, INDC(NDS)-0833, 2021). A site's number counts its element's sites in the structure's order.", "Spin–orbit coupling is left out, which can move the gradients at and beside Pa. In our tests it moved some heavy elements' by next to nothing, and Bi's in Bi₂Se₃ by over half.", "The gradients are those of the magnetic state, whose order, uneven filling of the orbitals or slight distortion can give a site a gradient or an asymmetry that the structure's symmetry forbids. Where it makes a site's atoms differ, the largest is given. An NQR line leaves out the hyperfine field of that order, which would split it.", "The remaining notes are on the crystal's structure and ground state.", "Few compounds of Pa have been made, so a missing competing phase is likelier than usual.", "r²SCAN can choose the wrong magnetic order, or give one to a crystal that really has none."], "caution": "Some of these results are doubtful; see the notes after them.", "structure": {"cell": {"a": 7.011, "c": 6.388}, "sites": [["Na", "2a", 0, 0, 0], ["Cr", "2b", 0, 0, 0.5], ["Cr", "2c", 0, 0.5, 0.25], ["Pa", "2d", 0, 0.5, 0.75], ["O", "8i", 0.2033, 0, 0.3394], ["O", "8i", 0.3192, 0, 0.9124]], "relaxed_in": "r²SCAN", "starting_structure": "a calculated one from the Alexandria database"}, "values": {"sites": {"Na": {"Vzz_1e21_V_per_m2": 0.67, "asymmetry": 0.0, "Vzz_axis": "along c", "isotope": "23Na", "quadrupole_coupling_size_MHz": 1.68, "highest_NQR_line_MHz": 0.842}, "Cr1": {"Vzz_1e21_V_per_m2": -0.3, "asymmetry": 0.0, "isotope": "53Cr", "quadrupole_coupling_size_MHz": 1.09, "highest_NQR_line_MHz": 0.547}, "Cr2": {"Vzz_1e21_V_per_m2": -2.9, "asymmetry": 0.0, "isotope": "53Cr", "quadrupole_coupling_size_MHz": 10.5, "highest_NQR_line_MHz": 5.27}, "Pa": {"Vzz_1e21_V_per_m2": null}, "O1": {"Vzz_1e21_V_per_m2": 4.93, "asymmetry": 0.06, "isotope": "17O", "quadrupole_coupling_size_MHz": 3.05, "highest_NQR_line_MHz": 0.916}, "O2": {"Vzz_1e21_V_per_m2": 3.13, "asymmetry": 0.85, "isotope": "17O", "quadrupole_coupling_size_MHz": 1.94, "highest_NQR_line_MHz": 0.525}}}, "ground_state": {"method": "r²SCAN", "program": "dft", "energy_above_hull_meV_per_atom": 76, "magnetic_order": "antiferromagnetic"}, "notes_on_the_results": {"notes": ["In 10²¹ V/m², Vzz comes out as +56.0 (asymmetry 0.00) at Pa. That isn't given as a value, since the f shell may be partly filled, and this calculation can't be relied on for which of its orbitals are filled.", "Where the asymmetry is near 1, Vzz's sign and axis say little.", "The remaining notes are on the crystal's structure and ground state.", "Without a U, the gap in r²SCAN of a compound with moments on an open d shell can be several times too narrow."]}, "run_times": {"this_property": ["r²SCAN single point with electric field gradients (24 atoms, 128 k-points, spin-polarised): 20 s on 16 vCPUs (Intel Xeon)."]}}